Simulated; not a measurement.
{"formula": "RhAl0.233Zn0.767", "space_group": "Pm-3m", "property": "random alloy", "of": {"alloy": "RhAl1-xZnx", "x": 0.767}, "method": {"name": "r²SCAN on a special quasirandom cell of 60 atoms, at 0 K and without the entropy of mixing", "program": "The DFT code, and icet 4.0 for the arrangement", "known_error": "We have no test on such alloys, and in our tests on eight alloys of two metals, the mixing energy missed the measured or fitted one by 17 meV per atom on average, and by 48 in Cu–Au."}, "notes": ["Neither end member was found to have moments, and the cell was calculated without spin.", "The distances are means over each shared site's 8 nearest atoms.", "The formation energy is relative to fcc Rh, fcc Al and hcp Zn.", "Our list of phases has no other structure of this formula, so none was compared."], "structure": {"cell": {"a": 2.981}, "sites": [["Rh", "1a", 0, 0, 0], [{"Al": 0.233, "Zn": 0.767}, "1b", 0.5, 0.5, 0.5]], "relaxed_in": "r²SCAN", "starting_structure": "one between the relaxed RhAl and RhZn, both begun in the structure of RhAl, which is a calculated one from the Materials Project"}, "values": {"mixing_energy_meV_per_atom": -33.8, "interaction_parameter_eV_per_shared_site": -0.378, "formation_energy_eV_per_atom": -0.64, "density_g_per_cm3": 9.99, "volume_Å3_per_atom": 13.25, "volume_above_vegards_law_percent": -0.2, "mean_nearest_neighbour_distances_Å": {"Rh–Al": 2.57, "Rh–Zn": 2.59}}, "ground_state": {"method": "r²SCAN", "program": "dft", "energy_above_hull_meV_per_atom": 0}, "notes_on_the_results": {"notes": ["Among measured and predicted phases the hull is of Rh4Zn3Al (P4/mmm) and Rh6Zn5Al (Cmmm), and lies 34 meV per atom below the end members in this structure, from which the mixing energy is taken.", "The mixing energy takes the end members on the cell's own k-points, and would be −33.5 meV per atom with them on their usual meshes. In our tests on small cells of metals, the k-points left errors of up to 4 meV per atom in the mixing energy.", "The structure is the supercell's average, in RhAl's symmetry, and the atoms lie up to 0.04 Å from its sites. A learned potential took the relaxation's first steps, and DFT finished it."]}, "run_times": {"this_property": ["r²SCAN single point, 10 runs (2 atoms): from 2 s (2,048 k-points, light settings) to 24 s (4,200 k-points) on 4 vCPUs, summing to 86 s.", "r²SCAN single point (60 atoms, 140 k-points): 5.2 min on 16 vCPUs (AMD EPYC).", "r²SCAN relaxation, 4 runs (2 atoms): from 4 s to 9 s (both of those: 8,788 k-points, 4 steps) on 4 vCPUs, summing to 24 s.", "r²SCAN relaxation (60 atoms, 60 k-points, 4 steps): 2.5 min on 16 vCPUs (AMD EPYC).", "r²SCAN single point with band energies, 2 runs (2 atoms, 13×13×13 k-mesh, bands at 288 k-points): 3 to 5 s each on 4 vCPUs.", "The learned potential PET-MAD, first guess at the structure, which DFT may not use (2 atoms): 12 s on 4 vCPUs (AMD EPYC).", "The learned potential PET-MAD, relaxations of the shaken end members, with the choice of their supercell (60 atoms): 29 s on 4 vCPUs (AMD EPYC).", "icet and the learned potential PET-MAD, search for a special quasirandom structure, and its relaxation to start DFT from (60 atoms): 23 s on 4 vCPUs (AMD EPYC).", "Together these used 2.2 vCPU-hours.", "Its runs, timed or not, include those on its pure end members."]}}